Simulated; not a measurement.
{"formula": "La2Ti2O5Se2", "space_group": "C2/m", "property": "refractive index and optical absorption", "method": {"name": "r²SCAN by independent particles, moved to HSE06's gap, without excitons, local fields, phonons or spin–orbit coupling", "program": "dft", "known_error": "In our tests on 54 crystals with direct gaps over 1.2 eV, it missed the refractive index measured below the gap by 3% on average, while Abbe numbers were about a quarter too high, and absorption near the edge was often only half the measured."}, "notes": ["r²SCAN misplaces the f levels of La, so the transitions from or to them are unreliable.", "The onsets share the error of HSE06's gap. In our tests on 150 semiconductors to which it gave 1 to 4 eV, HSE06 missed the measured gap by 0.3 eV on average, and was up to about 1 eV too narrow in ionic ones."], "caution": "Some of these results are doubtful; see the notes after them.", "values": {"refractive_index_at_long_wavelengths": 2.48, "electronic_permittivity": 6.15, "refractive_index_at_589_nm": 2.69, "refractive_index_at_589_nm_by_polarisation": {"nearly perpendicular to the bc plane": 2.55, "along b": 2.65, "at 10° from c": 2.86}, "birefringence_at_long_wavelengths": 0.171, "birefringence_at_589_nm": 0.313, "abbe_number": null, "onset_of_direct_absorption_at_1_per_μm_eV": 2.03, "onset_above_band_gap_eV": 0.37, "onset_of_direct_absorption_at_10_per_μm_eV": 3.23, "direct_absorption_at_589_nm_per_μm": 1.1, "efficiency_of_an_ideal_solar_cell_0.5_μm_thick_by_direct_absorption_percent": 18.7}, "structure": {"cell": {"a": 5.594, "b": 5.588, "c": 12.422, "beta": 102.67}, "sites": [["La", "4i", 0.3429, 0, 0.6853], ["Ti", "4i", 0.0549, 0, 0.1478], ["O", "2a", 0, 0, 0], ["O", "8j", 0.1499, 0.246, 0.8184], ["Se", "4i", 0.2013, 0, 0.4019]], "relaxed_in": "r²SCAN", "starting_structure": "a calculated one from the Alexandria database"}, "ground_state": {"method": "r²SCAN", "program": "dft", "energy_above_hull_meV_per_atom": 42, "magnetic_order": "none"}, "notes_on_the_results": {"notes": ["Every transition is moved up by 0.71 eV, which makes the least direct gap 1.66 eV, as in HSE06. That is also its band gap.", "The transition across r²SCAN's least direct gap, at Γ, is forbidden or nearly so: its Kane energy 2|p|²/m is under 0.01 eV. The first transition at that point whose mean Kane energy is 1 eV or more lies 1.62 eV higher.", "Direct absorption that is under 1 per μm, but can still matter in a thick piece, begins at the least direct gap of 1.66 eV.", "Some polarisation reaches 1 per μm at 2.00 eV, and at 2.25 eV all of them do, a spread of 0.25 eV. The first polarisation lies at 28° from a and the last at 45° from a, 73° apart. In between, the strongest absorption falls back to 1.5 per μm, at 2.24 eV.", "Up to 9 eV, the mean ε₂, smoothed, has peaks of 7.6 at 4.9 eV, 9.2 at 5.8 eV, 8.3 at 7.1 eV and 7.2 at 8.0 eV.", "Light of 589 nm lies above the direct gap, so the index there is the real part of a complex one, which we haven't tested and which can change fast with the wavelength. The mean index rises by 0.0885 from 656 to 486 nm, for an Abbe number of 19.1, which doesn't count, since the crystal absorbs at or near those wavelengths.", "Sunlight (AM1.5G) offers 23.6 mA/cm² above the band gap of 1.66 eV, of which a film 500 nm thick on a mirror, with no reflection at its front, absorbs 15.0. With only the radiative loss of a perfect absorber with that gap, a film's efficiency would be 18.7%.", "Spin–orbit coupling, which is left out, narrows the least direct gap by 0.17 eV, and may move the onsets by as much. The absorption at 589 nm could then be much stronger.", "The remaining notes are on the crystal's structure and ground state.", "At its size, the gap in r²SCAN is typically 20 to 40% too narrow, by our tests, and can be under half the real one."]}, "run_times": {"this_property": ["HSE06 single point with band energies (11 atoms, 98 k-points, bands at 2 k-points): 74 s on 16 vCPUs (AMD EPYC).", "r²SCAN single point with independent-particle optics, 2 runs (11 atoms, 192 k-points): 27 s (1 k-point for the optics, 50 empty bands) and 8.8 min (73 empty bands) on 4 vCPUs (AMD EPYC).", "Together these used 57 vCPU-minutes."]}}